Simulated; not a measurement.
{"material": "amorphous SiO₂/largely crystalline HfO₂ with an oxide layer of Ce, at 3.6×10¹⁴ cations/cm²", "family": "thinner and thicker dipole layers between amorphous silica and largely crystalline hafnia", "design": {"dopant": "Ce", "codopant": null, "share": 50, "cations": 4}, "added_cations_1e14_per_cm2": {"Ce": 3.63}, "method": "Learned potentials made this structure. NEP89 quenched the two films, and PET-MAD relaxed them, and then, with every mass set to 25 u, melted the middle of the stack at 5000 K, held it at 3200 K for 4.5 ps, cooled it to 1400 K in 9 ps and then to 100 K, and relaxed it. r²SCAN at 500 eV (PAW, Γ point, dipole correction) then relaxed it for up to 12 steps, towards 0.12 eV/Å. Atoms tagged 0 stayed where the potentials put them, and those tagged 2 moved as one body. The undoped stacks' and crystalline oxides' values were calculated beforehand in the DFT code, with the same PAW files. A threshold shift is the vacuum step of a blank, which is the same stack with a layer of HfO₂, less this stack's. The blank's layer has as many cations as this one. What HSE06 adds to the blank is taken from a blank with eight. No cell was tested for whether bonds still join the silica to the hafnia.", "check_against_measurements": "At this dose the method failed its check. With La, Al and Y, mean shifts from the blank were 0.165 V off, where predicting no shift gives 0.166, though the three came out in the measured order. From the stack with no layer, which wasn't the check's zero, they were 0.05 V off. The measured values were interpolated or scaled from other doses, and the other elements and quantities are unchecked at this one. No measured shift was compared for Ce.", "limits": "There is no silicon channel, gate metal or fixed charge, and the layer was put at the interface by hand. The potentials have no explicit long-range electrostatics. PET-MAD's energies favour large dipoles more than r²SCAN's do, so it probably exaggerates differences between layers. The slab's free faces can set its gap. The melt's height is fixed by an assumed volume for each oxide, which the added thickness mostly repeats.", "note": "This is one small glass. Its step scatters from glass to glass by 0.6 to 1.2 V, depending on the layer, so only the mean of many is a prediction. A state's shares are as the DFT code divides it among the atoms, and another division would give other shares.", "zero_of_the_shifts": "The blank only adds HfO₂ to HfO₂, which should shift nothing, yet its vacuum step lies 0.21 ± 0.05 V from that of the stack with no layer, for an unknown cause. So the zero of these shifts is unsure by about that much, and those from the blank were mostly more negative than the measured ones.", "threshold_shift_of_all_cells_V": {"mean": -0.343, "standard_error": 0.061, "cells": 125, "mean_from_the_stack_with_no_layer": -0.133}, "r2SCAN": {"vacuum_step_hafnia_less_silica_eV": -0.868, "slab_gap_eV": 0.35, "highest_filled_state_shares": {"Si": 0.0, "O": 0.95, "Hf": 0.05, "Ce": 0.0}, "lowest_empty_state_shares": {"Si": 0.0, "O": 0.05, "Hf": 0.0, "Ce": 0.95}, "threshold_shift_V": -0.144, "largest_force_left_eV_per_angstrom": 0.088, "dopants": {"Ce": {"effective_coordination_number": 4.29, "oxygen_bond_angstrom": 2.207, "share_of_its_oxygens_on_Si": 0.42, "share_of_its_oxygens_on_Hf": 0.74}}, "Si_O_Si_bridges": 40, "oxygens_on_one_Si": 16, "O_O_bonds": 0}, "structure_from_the_learned_potentials": {"cell_angstrom": [10.5, 10.5, 28.0], "elements": "Si O Si Si Si O O O O Si O O Si O O O O O Si O O Si O O Si Si O Si O Si O O O O Si O O Si O Si O O O Si Si O Si Si Si O Si O O O Si O O O O O O O O Si O O O O O Si O O Hf O Hf O O O O O O Hf O O O Hf Hf O Hf O O Hf Hf Hf O O Hf O Hf O O Hf Hf Hf O Hf O O O Hf O O Hf Hf Hf O O O O O O Hf O O Hf O O O O O O O O O O Hf O O Hf Hf O O O O O O Ce Ce O O O O Ce Ce O O", "tags": "000010011100010000011100110110011101101110000110110000111001101111001000221212122212212122222111211121122122221122122121122111222221111112111111111111111111", "positions_angstrom": [[8.664, 9.329, 6.336], [10.185, 8.838, 6.275], [7.684, 6.596, 6.189], [7.259, 2.282, 8.615], [0.392, 6.895, 12.052], [2.057, 10.131, 6.257], [5.978, 1.662, 7.822], [6.45, 5.855, 12.875], [9.804, 5.668, 12.069], [2.805, 2.367, 9.193], [9.453, 3.037, 5.342], [3.985, 9.291, 7.732], [4.941, 5.082, 6.362], [0.866, 7.1, 10.483], [10.035, 4.465, 7.592], [1.264, 8.725, 8.321], [8.048, 9.364, 7.856], [1.68, 3.224, 8.389], [7.469, 8.053, 8.656], [1.932, 9.046, 14.783], [3.328, 7.45, 9.334], [9.588, 3.831, 15.288], [6.226, 5.941, 5.846], [8.746, 0.332, 5.726], [5.263, 4.388, 9.302], [4.999, 5.836, 12.158], [8.416, 2.32, 7.5], [7.754, 1.94, 11.533], [4.145, 3.223, 9.426], [5.539, 1.998, 6.276], [4.389, 0.881, 6.005], [1.781, 7.148, 16.723], [0.884, 0.851, 12.623], [7.576, 1.486, 9.964], [3.386, 0.126, 7.047], [2.376, 1.804, 10.642], [7.865, 8.177, 10.229], [2.026, 5.938, 6.21], [4.843, 9.332, 10.407], [3.878, 8.847, 11.65], [6.755, 3.764, 9.103], [6.88, 1.986, 5.353], [7.811, 8.13, 5.588], [4.512, 8.522, 9.034], [0.859, 4.606, 8.506], [8.232, 0.527, 12.19], [1.699, 2.127, 12.065], [1.22, 8.806, 6.7], [10.048, 4.228, 11.343], [5.183, 5.268, 10.642], [9.922, 4.499, 5.963], [8.8, 5.603, 5.567], [1.813, 5.718, 7.811], [5.887, 7.891, 8.515], [7.462, 2.218, 16.282], [0.102, 4.702, 9.903], [2.357, 9.052, 11.013], [4.932, 5.23, 7.966], [3.539, 5.602, 5.744], [10.178, 8.314, 12.478], [8.355, 2.748, 15.036], [0.9, 5.006, 5.446], [4.161, 9.737, 12.94], [1.874, 8.098, 9.723], [1.528, 6.574, 13.148], [5.893, 2.15, 15.823], [4.967, 3.49, 6.052], [1.839, 7.519, 5.957], [8.968, 5.492, 18.685], [8.409, 1.913, 5.929], [7.998, 6.759, 7.804], [3.024, 1.074, 8.29], [6.204, 5.368, 21.132], [7.316, 3.618, 20.841], [5.528, 4.443, 17.587], [10.037, 0.115, 20.644], [3.48, 9.679, 16.983], [7.647, 1.869, 22.655], [8.84, 8.991, 17.607], [4.838, 1.865, 22.607], [10.036, 3.611, 20.64], [3.54, 0.115, 22.23], [9.055, 9.625, 14.46], [2.068, 0.114, 20.838], [7.318, 0.12, 20.842], [0.408, 9.869, 13.807], [0.953, 1.865, 21.121], [4.303, 2.879, 18.021], [0.954, 8.865, 21.123], [2.396, 8.866, 22.653], [2.395, 1.868, 22.646], [8.792, 3.615, 22.228], [0.954, 5.364, 21.122], [7.847, 7.08, 18.531], [3.734, 5.434, 17.942], [5.685, 4.883, 15.632], [6.205, 8.869, 21.13], [6.336, 5.666, 18.903], [2.401, 6.803, 18.54], [7.43, 3.383, 17.444], [4.788, 0.118, 20.647], [2.326, 3.49, 18.09], [7.685, 9.186, 15.849], [8.792, 0.117, 22.23], [7.649, 5.366, 22.658], [1.83, 2.206, 15.17], [10.09, 1.866, 22.6], [4.839, 5.366, 22.606], [2.066, 7.115, 20.84], [6.202, 1.868, 21.131], [2.462, 3.938, 16.074], [10.165, 3.603, 16.799], [3.541, 7.114, 22.232], [3.538, 3.615, 22.23], [4.541, 1.007, 17.06], [10.035, 7.114, 20.64], [4.838, 8.865, 22.603], [0.827, 2.433, 18.95], [2.395, 5.365, 22.652], [5.787, 9.89, 15.809], [2.755, 2.483, 13.252], [8.794, 7.115, 22.231], [7.648, 8.871, 22.657], [8.547, 1.812, 19.194], [9.395, 3.513, 18.649], [0.569, 0.64, 15.447], [4.787, 7.116, 20.647], [10.09, 5.363, 22.596], [4.787, 3.615, 20.648], [2.067, 3.617, 20.835], [10.09, 8.86, 22.599], [8.847, 5.257, 14.978], [4.23, 7.355, 14.967], [6.795, 8.795, 19.12], [2.39, 1.535, 17.142], [4.03, 9.343, 14.918], [1.305, 5.241, 18.958], [7.316, 7.119, 20.847], [7.815, 0.081, 18.68], [7.064, 6.096, 14.792], [8.006, 0.723, 16.648], [7.264, 7.2, 16.563], [8.773, 3.236, 11.482], [1.44, 8.696, 18.931], [6.382, 2.394, 12.311], [7.122, 8.064, 14.114], [7.942, 8.915, 12.263], [2.627, 6.082, 14.931], [0.375, 3.451, 14.41], [4.094, 4.876, 13.135], [0.819, 3.435, 11.876], [4.295, 7.306, 12.005], [1.354, 9.793, 17.147], [4.96, 2.844, 13.811], [3.757, 1.119, 15.037], [6.011, 0.845, 18.394]]}, "structure_after_r2SCAN": {"cell_angstrom": [10.5, 10.5, 28.0], "elements": "Si O Si Si Si O O O O Si O O Si O O O O O Si O O Si O O Si Si O Si O Si O O O O Si O O Si O Si O O O Si Si O Si Si Si O Si O O O Si O O O O O O O O Si O O O O O Si O O Hf O Hf O O O O O O Hf O O O Hf Hf O Hf O O Hf Hf Hf O O Hf O Hf O O Hf Hf Hf O Hf O O O Hf O O Hf Hf Hf O O O O O O Hf O O Hf O O O O O O O O O O Hf O O Hf Hf O O O O O O Ce Ce O O O O Ce Ce O O", "tags": "000010011100010000011100110110011101101110000110110000111001101111001000221212122212212122222111211121122122221122122121122111222221111112111111111111111111", "positions_angstrom": [[8.664, 9.329, 6.336], [10.185, 8.838, 6.275], [7.684, 6.596, 6.189], [7.259, 2.282, 8.615], [0.427, 6.967, 12.07], [2.057, 10.131, 6.257], [5.978, 1.662, 7.822], [6.512, 6.099, 12.788], [9.849, 5.735, 12.087], [2.83, 2.381, 9.174], [9.453, 3.037, 5.342], [3.985, 9.291, 7.732], [4.941, 5.082, 6.362], [0.906, 7.145, 10.511], [10.035, 4.465, 7.592], [1.264, 8.725, 8.321], [8.048, 9.364, 7.856], [1.68, 3.224, 8.389], [7.469, 8.053, 8.656], [1.991, 9.233, 14.703], [3.331, 7.463, 9.36], [9.549, 4.022, 15.118], [6.226, 5.941, 5.846], [8.746, 0.332, 5.726], [5.276, 4.412, 9.304], [5.053, 5.992, 12.098], [8.416, 2.32, 7.5], [7.789, 2.027, 11.524], [4.156, 3.251, 9.449], [5.539, 1.998, 6.276], [4.389, 0.881, 6.005], [1.856, 7.46, 16.665], [0.898, 0.979, 12.574], [7.614, 1.51, 9.974], [3.386, 0.126, 7.047], [2.432, 1.792, 10.621], [7.884, 8.186, 10.224], [2.026, 5.938, 6.21], [4.858, 9.4, 10.36], [3.891, 8.976, 11.614], [6.757, 3.763, 9.114], [6.88, 1.986, 5.353], [7.811, 8.13, 5.588], [4.512, 8.522, 9.034], [0.859, 4.606, 8.506], [8.246, 0.626, 12.226], [1.729, 2.224, 11.988], [1.22, 8.806, 6.7], [10.068, 4.32, 11.308], [5.21, 5.351, 10.613], [9.922, 4.499, 5.963], [8.8, 5.603, 5.567], [1.813, 5.718, 7.811], [5.887, 7.891, 8.515], [7.441, 2.462, 16.174], [0.053, 4.823, 9.86], [2.367, 9.142, 10.985], [4.932, 5.23, 7.966], [3.539, 5.602, 5.744], [10.186, 8.398, 12.444], [8.281, 2.978, 14.888], [0.9, 5.006, 5.446], [4.193, 9.914, 12.867], [1.888, 8.14, 9.727], [1.564, 6.708, 13.175], [5.871, 2.382, 15.728], [4.967, 3.49, 6.052], [1.839, 7.519, 5.957], [8.968, 5.764, 18.523], [8.409, 1.913, 5.929], [7.998, 6.759, 7.804], [3.024, 1.074, 8.29], [6.141, 5.677, 20.97], [7.253, 3.927, 20.68], [5.534, 4.722, 17.485], [9.974, 0.425, 20.482], [3.504, 9.949, 16.916], [7.583, 2.178, 22.494], [8.88, 9.262, 17.552], [4.774, 2.174, 22.446], [9.973, 3.92, 20.478], [3.477, 0.424, 22.069], [9.133, 9.698, 14.448], [2.005, 0.424, 20.677], [7.254, 0.429, 20.68], [0.449, 9.979, 13.728], [0.889, 2.174, 20.959], [4.263, 3.18, 17.884], [0.891, 9.174, 20.962], [2.333, 9.175, 22.492], [2.332, 2.177, 22.485], [8.729, 3.924, 22.067], [0.891, 5.673, 20.96], [7.889, 7.381, 18.462], [3.765, 5.776, 17.671], [5.707, 5.115, 15.52], [6.142, 9.178, 20.968], [6.333, 5.957, 18.77], [2.512, 7.118, 18.484], [7.429, 3.651, 17.305], [4.725, 0.427, 20.486], [2.295, 3.779, 17.965], [7.702, 9.436, 15.801], [8.728, 0.427, 22.069], [7.585, 5.676, 22.496], [1.777, 2.429, 15.065], [10.027, 2.175, 22.438], [4.775, 5.676, 22.444], [2.003, 7.424, 20.678], [6.139, 2.178, 20.969], [2.42, 4.18, 15.919], [10.16, 3.811, 16.619], [3.477, 7.424, 22.07], [3.475, 3.924, 22.069], [4.546, 1.276, 17.014], [9.972, 7.423, 20.478], [4.775, 9.174, 22.442], [0.797, 2.748, 18.791], [2.332, 5.674, 22.49], [5.809, 10.173, 15.723], [2.764, 2.662, 13.171], [8.731, 7.425, 22.07], [7.585, 9.181, 22.495], [8.542, 2.114, 19.072], [9.367, 3.791, 18.488], [0.589, 0.801, 15.342], [4.724, 7.425, 20.485], [10.027, 5.673, 22.435], [4.724, 3.925, 20.486], [2.004, 3.926, 20.673], [10.027, 9.17, 22.438], [8.846, 5.476, 14.849], [4.343, 7.624, 14.933], [6.752, 9.105, 18.949], [2.35, 1.79, 17.032], [4.074, 9.595, 14.859], [1.38, 5.565, 18.806], [7.253, 7.428, 20.685], [7.833, 0.37, 18.596], [7.073, 6.338, 14.733], [8.012, 0.978, 16.548], [7.321, 7.464, 16.462], [8.81, 3.308, 11.481], [1.453, 8.979, 18.811], [6.391, 2.504, 12.245], [7.087, 8.326, 14.027], [7.97, 8.999, 12.213], [2.727, 6.345, 14.984], [0.294, 3.552, 14.221], [4.188, 5.016, 13.101], [0.89, 3.534, 11.717], [4.303, 7.436, 11.989], [1.356, 10.073, 17.054], [4.946, 3.0, 13.723], [3.748, 1.362, 14.96], [6.035, 1.211, 18.306]]}, "run_times": ["melt and quench of 2 cells with the learned potential PET-MAD, 64 runs (156 atoms): 2,606 to 5,207 s each on 4 vCPUs (AMD EPYC, Intel Xeon).", "r²SCAN relaxation, 128 runs (156 atoms): 310 to 4,120 s each on 16 vCPUs (AMD EPYC, Intel Xeon).", "HSE06 single point, 4 runs (156 atoms): 414 to 1,351 s each on 16 vCPUs (AMD EPYC)."]}